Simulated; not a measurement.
{"formula": "In2Se3", "space_group": "P-3m1", "property": "phonon-limited carrier mobility", "of": {"carriers": "holes"}, "method": {"name": "An attempt at the Boltzmann equation with all phonons and electron–phonon matrix elements in PBEsol at the structure given", "program": "ABINIT 10.8.3"}, "notes": ["The remaining notes are on the crystal's structure and ground state.", "A real form can lie above another if it is made at high pressure or temperature. DFT can also misrank two forms, as r²SCAN puts rutile above anatase, and hcp Co above bcc."], "caution": "Some of these results are doubtful; see the notes after them.", "structure": {"cell": {"a": 3.955, "c": 9.548}, "sites": [["In", "2d", "1/3", "2/3", 0.1947], ["Se", "1a", 0, 0, 0], ["Se", "2d", "1/3", "2/3", 0.6661]], "relaxed_in": "r²SCAN+rVV10", "starting_structure": "a calculated one from the Materials Project"}, "values": {"drift_mobility_300K_cm2_per_V_s": null}, "ground_state": {"method": "r²SCAN+rVV10", "program": "our DFT code", "energy_above_hull_meV_per_atom": 20, "magnetic_order": "none"}, "notes_on_the_results": {"notes": ["No value is given, since we calculate the scattering in PBEsol, in which this crystal's valence and conduction bands overlap or lie under 0.1 eV apart, or else meet once spin–orbit coupling is added.", "The remaining notes are on the crystal's structure and ground state.", "The crystal lies 20 meV per atom above another structure of this formula, one built by analogy with a form of In₂S₃, in space group I4_1/amd.", "In r²SCAN+rVV10, a gap as narrow as this crystal's is often half the real one, or less."], "on_the_method": {"known_error": "It leaves out defects, dopants, polarons and two-phonon scattering, and our tests, in which ten mobilities came out 0.7 to 3.2 times those measured, had no run that failed a check, as this one did."}}, "run_times": {"this_property": ["ABINIT, PBEsol search for band valleys with its ground state (5 atoms): 71 s on 32 vCPUs (AMD EPYC)."]}}